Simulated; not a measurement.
{"material": "amorphous Ge₂₃Sb₂₃Te₅₄", "nominal_atomic_percent": {"Ge": 23.0, "Sb": 23.0, "Te": 54.0}, "how_its_cells_were_made": "A learned potential (a NEP) cooled 6 melts of about 100 atoms (starting temperature 1200 K) at 0.7 to 6.3 K/ps, under 0.3 GPa, and another, PET-MAD, annealed them. VASP, in r²SCAN+rVV10 without spin, then relaxed each glass's atoms and volume at 0 K. The melts were cooled under a load, which was chosen to bring six trial glasses near their measured densities. So fast a quench leaves more disorder than a real glass has, and the composition may really crystallise or unmix.", "cell": "Number 4 of 6. One cell's values scatter about the glass's.", "atoms_in_the_cell": {"Ge": 24, "Sb": 24, "Te": 56}, "structure": {"method": "A learned potential's quench, last relaxed in r²SCAN+rVV10 by our DFT code.", "cubic_cell_side_angstrom": 15.102, "positions_angstrom": {"Ge": [[0.5, 6.99, 13.77], [4.0, 8.11, 9.24], [6.1, 10.64, 3.06], [5.54, 11.24, 7.27], [14.31, 1.49, 13.13], [10.72, 1.4, 1.58], [13.92, 9.08, 2.09], [11.31, 0.9, 5.18], [8.35, 11.89, 14.77], [11.74, 14.27, 0.54], [10.65, 6.45, 10.26], [13.33, 14.9, 6.96], [9.97, 3.27, 12.74], [8.55, 8.61, 6.27], [13.31, 2.34, 8.47], [8.78, 12.1, 12.21], [6.5, 7.08, 2.73], [10.27, 8.99, 10.06], [6.75, 10.32, 0.68], [14.22, 6.61, 1.68], [10.88, 0.39, 10.16], [0.37, 13.24, 14.9], [7.03, 2.46, 2.76], [4.95, 8.64, 4.0]], "Sb": [[9.97, 8.59, 2.38], [1.33, 0.15, 11.21], [7.4, 0.71, 13.27], [2.06, 10.52, 0.78], [1.45, 11.29, 8.18], [10.94, 12.58, 3.7], [8.63, 13.03, 9.13], [2.42, 2.1, 7.47], [3.24, 2.12, 3.77], [5.26, 0.56, 9.83], [14.71, 3.95, 4.99], [6.98, 5.26, 10.65], [5.19, 13.04, 3.65], [4.62, 7.42, 13.27], [2.86, 4.27, 11.63], [14.36, 8.01, 9.3], [2.28, 7.8, 3.98], [3.73, 4.95, 4.38], [11.69, 8.46, 13.88], [14.4, 1.7, 1.9], [12.53, 11.75, 8.62], [4.44, 13.56, 14.34], [6.04, 4.5, 6.19], [10.62, 4.47, 6.28]], "Te": [[6.05, 13.58, 11.62], [8.76, 6.63, 4.05], [11.55, 6.51, 1.05], [10.5, 13.16, 7.02], [5.86, 8.17, 6.45], [9.26, 15.05, 3.56], [4.78, 10.75, 14.09], [12.77, 2.83, 14.93], [1.91, 12.69, 12.72], [0.74, 10.39, 3.37], [0.66, 2.78, 9.61], [8.25, 10.85, 4.52], [12.22, 2.62, 11.03], [11.92, 8.75, 7.9], [4.77, 4.56, 8.71], [14.88, 10.55, 10.44], [7.05, 13.91, 0.71], [1.8, 4.87, 6.62], [5.24, 4.65, 13.24], [2.29, 7.5, 11.54], [11.65, 3.28, 3.73], [9.92, 1.95, 7.26], [1.06, 3.89, 2.37], [1.0, 4.3, 13.72], [5.62, 4.77, 1.99], [4.82, 1.55, 1.47], [9.92, 14.52, 12.84], [11.26, 10.87, 11.7], [8.7, 6.09, 8.38], [0.59, 0.77, 5.79], [14.05, 12.22, 6.27], [13.12, 4.88, 7.6], [1.33, 8.63, 7.27], [13.3, 13.95, 13.46], [12.06, 9.6, 3.96], [13.32, 6.89, 12.21], [2.78, 7.71, 1.17], [8.67, 2.64, 0.28], [2.97, 13.13, 1.9], [3.6, 1.52, 12.31], [7.28, 7.79, 0.29], [3.47, 11.93, 5.63], [8.13, 2.32, 10.88], [9.3, 5.9, 12.57], [13.45, 14.27, 9.82], [13.83, 10.15, 14.8], [6.52, 13.99, 7.58], [6.26, 8.16, 11.05], [13.41, 13.63, 2.58], [10.66, 11.75, 0.91], [5.72, 1.79, 5.44], [4.04, 10.83, 9.56], [2.87, 14.37, 8.96], [1.23, 0.73, 0.04], [14.18, 6.68, 4.37], [8.16, 10.2, 8.85]]}}, "density": {"method": "The volume that VASP's r²SCAN+rVV10 gave after the learned potential's quench.", "known_error": "It was about 4% under the measured density in 32 chalcogenide glasses and films.", "g_per_cm3": 5.69}, "thermal_conductivity": {"method": "Calculated by the harmonic theory of Allen and Feldman, in r²SCAN+rVV10 without spin, by our plane-wave PAW DFT code. That relaxed the cell's atoms again at its volume, to 0.003 eV/Å, and found its force constants by perturbation theory, at 300 eV and Γ. They were interpolated to 4×4×4 wavevectors. The long-ranged forces of the Born charges are left out in this cell, where the filled and empty levels at that k-point, which may be a defect's, lie within 0.5 eV, and the levels there are smeared by 0.05 eV. A mode's diffusivity sums its couplings to the others by the heat flux, and we gave that sum's delta function a Gaussian's standard deviation of 0.28 meV, which is four spacings of the lower half of the modes. The modes have Bose–Einstein statistics, and the structure is frozen at every temperature. Anharmonicity, the long free paths of sound waves, any electrons' heat and a film's interfaces are left out.", "known_error": "It usually reads low, and it failed its check on changes. For about 35 chalcogenide glasses and films at room temperature, it gave a median of about 0.75 of the measured value, and 0.6 to 1.15 for eight in ten. Most bulk selenides read about 0.7, as did Ge₂Sb₂Te₅, the best-measured film, while one laboratory's films and two Te-rich glasses mostly read high. It followed the changes among bulk Ge–Ga–Se glasses, but among like tellurides it did worse than assuming none. Other temperatures are unchecked, and many such glasses soften or crystallise below 600 K.", "at_300_k_w_per_m_k": 0.166, "along_x_y_and_z_at_300_k_w_per_m_k": [0.173, 0.157, 0.167], "by_temperature_w_per_m_k": {"100 K": 0.155, "150 K": 0.161, "200 K": 0.164, "250 K": 0.165, "300 K": 0.166, "400 K": 0.167, "500 K": 0.167, "600 K": 0.167}}, "notes_on_the_results": {"remarks": ["5 of the 6 melts showed Bragg peaks at first, and ended amorphous only when cooled again, faster."]}, "run_times": ["r²SCAN+rVV10 relaxation, perturbation theory and Allen–Feldman sums in our DFT code (104 atoms): 3,429 s on 16 vCPUs (AMD EPYC)."]}